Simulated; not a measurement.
{"formula": "Fe14RuIr", "space_group": "Cmmm", "property": "relaxed structure and formation energy", "method": {"name": "r²SCAN", "program": "dft", "known_error": "On magnetic metals in our tests, it missed measured formation enthalpies by 0.08 eV per atom and volumes by 2% on average. Its competing phases and elements may have used any of our builds. Put on one zero, their energies agreed within 0.13 meV per atom in nine of ten, but about one magnetic run in fifty ended in another state."}, "notes": ["A learned potential took the relaxation's first steps, and DFT finished it. No distortion of lower symmetry was looked for, except any that an order of spins or orbitals brings, so the crystal may be unstable against one.", "The values with spin–orbit coupling rest on a further run, with no atom moved and the spins started along c. All the others leave it out.", "The hull is built from a list of measured and predicted phases of these elements, in the same method. Most of those were relaxed by a learned potential and then loosely by DFT, which in a few left the potential's cell as it was.", "In our tests the cohesive energies of 22 transition metals missed by 0.4 eV per atom on average, and a compound carries its elements' errors in proportion.", "The states at the Fermi level are averaged over about 0.1 eV.", "A label such as Fe1 counts that element's sites, in the structure's order.", "The formation energy is relative to ferromagnetic bcc Fe, hcp Ru and fcc Ir.", "Our list of phases has no other structure of this formula, so none was compared.", "r²SCAN puts the magnetic metals Cr, Fe and Co too low in energy beside many of their compounds, so one that has been made can seem unstable, most of all where that element is among its competing phases. In our tests, the formation energies of CoSb, Co₂P, Zr₂Co, HfCo₂, FeGe, FeSi and Cr₃Si lay about 0.1 to 0.2 eV per atom above measured ones, but those of Pt's alloys with Cr or Fe (CrPt₃, FePt, FePt₃ and Fe₃Pt) lay about as far below.", "The magnetic orders were compared without spin–orbit coupling, which is strong on Ru, and can change which is lowest.", "r²SCAN can give a metal moments that are too large, or that the real one lacks, and can choose the wrong order."], "structure": {"cell": {"a": 5.807, "b": 8.238, "c": 8.143}, "sites": [["Fe", "2a", 0, 0, 0], ["Fe", "2b", 0.5, 0, 0], ["Fe", "4e", 0.25, 0.25, 0], ["Fe", "4f", 0.25, 0.25, 0.5], ["Fe", "8n", 0, 0.2494, 0.246], ["Fe", "8o", 0.2519, 0, 0.2432], ["Ru", "2c", 0.5, 0, 0.5], ["Ir", "2d", 0, 0, 0.5]], "relaxed_in": "r²SCAN", "before_relaxation": {"source": "a calculated one from the Alexandria database", "space_group": "Cmmm", "cell": {"a": 5.751, "b": 8.217, "c": 8.163}, "sites": [["Fe", "2a", 0, 0, 0], ["Fe", "2b", 0.5, 0, 0], ["Fe", "4e", 0.25, 0.25, 0], ["Fe", "4f", 0.25, 0.25, 0.5], ["Fe", "8n", 0, 0.2496, 0.2469], ["Fe", "8o", 0.2518, 0, 0.2422], ["Ru", "2c", 0.5, 0, 0.5], ["Ir", "2d", 0, 0, 0.5]]}}, "values": {"formation_energy_eV_per_atom": -0.04, "energy_above_hull_meV_per_atom": 8, "cohesive_energy_eV_per_atom": 4.96, "band_gap_eV": 0.0, "states_at_fermi_level_per_eV_per_atom": 0.68, "unenhanced_sommerfeld_coefficient_mJ_per_K2_per_mol_of_atoms": 1.6, "density_g_per_cm3": 9.17, "volume_Å3_per_atom": 12.17, "magnetic_order": "ferromagnetic", "kind_of_order_is_decided_in_this_method": true, "net_moment_μB_per_formula_unit": 39.57, "formation_energy_with_spin_orbit_eV_per_atom": -0.04, "band_gap_with_spin_orbit_eV": 0.0, "states_at_fermi_level_with_spin_orbit_per_eV_per_atom": 0.67, "dimensions_of_bonding": 3, "is_polar": false, "nearest_neighbours_Å": {"Fe–Fe": 2.45, "Fe–Ir": 2.52, "Fe–Ru": 2.52}, "neighbours": {"Fe1, Fe2 and Fe3": "14 Fe (8 at 2.45 to 2.52 and 6 at 2.86 to 2.90 Å)", "Fe4": "2 Ir at 2.52 Å, 2 Ru at 2.52 Å and 10 Fe (4 at 2.53, 2 at 2.90 and 4 at 2.94 Å)", "Fe5": "12 Fe (8 at 2.47 to 2.53 and 4 at 2.87 to 2.90 Å), 1 Ir at 2.92 Å and 1 Ru at 2.92 Å", "Fe6": "12 Fe (6 at 2.45 to 2.52 and 6 at 2.86 to 2.94 Å), 1 Ru at 2.54 Å and 1 Ir at 2.55 Å", "Ru": "12 Fe (4 at 2.52, 4 at 2.54 and 4 at 2.92 Å) and 2 Ir at 2.90 Å", "Ir": "12 Fe (4 at 2.52, 4 at 2.55 and 4 at 2.92 Å) and 2 Ru at 2.90 Å"}, "lowest_mixture_of_other_formulas": [{"formula": "Fe15Ir", "space_group": "Pm-3m", "share_of_atoms": 0.875, "formation_energy_eV_per_atom": -0.048, "structure_is_by_analogy": true}, {"formula": "Fe7Ir", "space_group": "Im-3m", "share_of_atoms": 0.062, "formation_energy_eV_per_atom": -0.096, "structure_is_by_analogy": true}, {"formula": "Ru", "share_of_atoms": 0.062}], "energy_above_that_mixture_meV_per_atom": 8}, "run_times": {"relaxation_and_ground_state": ["The learned potential PET-OMat, first guess at the structure, which DFT may not use (16 atoms): 12 s on 4 vCPUs (AMD EPYC).", "r²SCAN single point, 2 runs (16 atoms): 15 s (240 k-points, light settings) and 37 s (48 k-points, spin-polarised) on 4 vCPUs.", "r²SCAN single point, 42 runs (spin-polarised): from 10 s (16 atoms, 240 k-points, light settings) to 2.1 min (32 atoms, 120 k-points, light settings) on 16 vCPUs, summing to 26 min.", "r²SCAN relaxation, 5 runs (spin-polarised): from 31 s (16 atoms, 192 k-points, 6 steps) to 1.7 min (16 atoms, 240 k-points, 10 steps) on 16 vCPUs, summing to 4.8 min.", "r²SCAN single point (16 atoms, 240 k-points, spin-polarised, light settings): 85 s on 16 vCPUs (Intel Xeon).", "r²SCAN single point with band energies (16 atoms, 1,024 k-points, bands at 208 k-points, spin-polarised): 66 s on 16 vCPUs (AMD EPYC).", "r²SCAN single point with density of states (16 atoms, 108 k-points, 864-point k-mesh for the density of states, spin-polarised): 28 s on 16 vCPUs (AMD EPYC).", "r²SCAN+SOC single point with density of states (16 atoms, 108 k-points, 864-point k-mesh for the density of states): 62 s on 16 vCPUs (AMD EPYC).", "Together these used 9.3 vCPU-hours."]}}